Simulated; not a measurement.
{"subject": "a clean grain boundary", "material": "Zr (hcp)", "boundary": "Σ7 (0001) twist boundary", "method": "Plane-wave PAW DFT in our DFT code, at 0 K, without vibrations or spin–orbit coupling. The cell is a periodic bicrystal of 84 atoms, with two equivalent boundaries about 16 Å apart. r²SCAN relaxed its atoms (to 0.01 eV/Å, from a shaken start in place of the program's test for saddles) and its third vector, with the other two held at r²SCAN's bulk lattice. The boundary's energy is the bicrystal's excess over the perfect crystal, on the same k-points in the plane. The work of separation is the energy to part one boundary into two faces in the same repeat, so it has no plastic work and no larger reconstruction. The faces are as the cut leaves them, and may keep part of the boundary. r²SCAN relaxed the faces on a coarser mesh, and their energy is on the bicrystal's. The values in PBEsol and RPBE are single points on r²SCAN's structures, scaled evenly to each method's own bulk volume. The bicrystal's mesh has 50 k-points, a Gaussian smearing of 0.15 eV is extrapolated to none, and the smooth cutoff's middle is 450 eV in r²SCAN, 450 eV in PBEsol and 450 eV in RPBE. The search for lower electronic states was on for these energies.", "search": "Potentials only proposed the structures. 3,236 trials, many with annealing, varied the grains' slide and the boundary's number of atoms, in repeats of up to 2 coincidence cells. Most ran on the learned potential NEP89, and the learned potential PET-MAD ranked the best. The first two searches, which were independent, ended on the same energy. r²SCAN relaxed 5 candidates, and this is the lowest that ended soundly, or the simplest within 0.003 J/m² plus 0.7% of it. The cut is the weakest that the potential found among 85 flat and wavy ones, with the two weakest compared in r²SCAN.", "lab_check": "This sort missed its lab check, of clean boundaries in metals. The median of three of our higher-energy boundaries stood for a polycrystal. The energies were measured hot, and ours are at 0 K. Works of separation are unchecked.", "our_tests": "These are of samples from all our crystals. Of 62 boundaries searched again, about three times as long and from other seeds, 4 fell by 3 to 5% in energy and no other by over 1%. In 30, grains 1.7 times as thick changed the energy by 1.3% on average (at most 6.5%), and the excess volume by 0.03 Å (10% of its mean). Relaxing 13 again, with no symmetry and the program's own tolerances and test for saddles, left 12 within 0.5%, while one grain of the other transformed. On six, VASP's r²SCAN was within 3% of our DFT code's in the work of separation, and in the energy within 4%, or 0.003 J/m² for a twin of 0.02.", "doubts": ["In our r²SCAN single points the ω phase lies about 15 meV an atom below hcp, so an ω-like core would be favoured."], "geometry": {"disorientation_deg": 21.8, "lower_grain's_directions": {"x": "[3-1-20]", "y": "[-15-40]"}, "r²SCAN_lattice_constants_A": [3.245, 3.245, 5.154], "in_series": ["twist on (0001), at 21.8° (the twist angle)"]}, "boundary_energy_J_m2": {"r²SCAN": 0.341, "PBEsol": 0.289, "RPBE": 0.307}, "work_of_separation_J_m2": {"r²SCAN": 3.08, "PBEsol": 3.23, "RPBE": 2.7}, "agreement": "The methods agree on the sign of the boundary's energy, and span 15% of r²SCAN's value. The methods agree on the sign of the work of separation, and span 17% of r²SCAN's value.", "r²SCAN_plain_faces": {"about": "r²SCAN relaxed the perfect crystal's slab, 14 Å thick or more and in its smallest repeat, at the flat cut on this plane that the potential found weakest. Where the grains' planes differ, it's the mean of their two slabs. The work to those faces is the work of that cleaving less the boundary's energy.", "work_of_cleaving_the_perfect_crystal_J_m2": 3.42, "work_of_separation_to_those_faces_J_m2": 3.08}, "r²SCAN_form": {"about": "A bond joins atoms within 3.9 Å. An atom is disturbed if its nearest shells, of twelve or more atoms, lie, as a root mean square, over a tenth of the shortest bond from their places in either grain. A hole's radius is the distance from its middle to the nearest nucleus. Counts are for one boundary.", "excess_volume_A3_per_A2": 0.04, "repeat_in_coincidence_cells": 1, "repeat's_area_A2": 63.8, "the_boundary's_plane_is": "no mirror or glide plane", "disturbed_atoms_per_nm2": 21.9, "net_bonds_missing_per_nm2": 3.1, "bonds_cut_in_separation_per_nm2": 29.8, "shortest_distances_A": {"bicrystal": {"Zr–Zr": 2.85}, "bulk": {"Zr–Zr": 3.19}}, "roomiest_hole's_radius_A": {"bicrystal": 2.3, "bulk": 2.27}}, "r²SCAN_sites": {"about": "The 3 most disturbed of the boundary's unlike sites, and then the bulk's.", "columns": ["element", "height_over_the_boundary_A", "in_each_repeat", "bonds", "shortest_bond_A", "mean_bond_A", "voronoi_volume_A3"], "rows": [["Zr", 1.43, 2, 10, 2.85, 3.19, 24.6], ["Zr", 1.35, 6, 12, 3.01, 3.23, 23.7], ["Zr", 1.32, 6, 12, 3.01, 3.23, 23.7], ["Zr", "bulk", null, 12, 3.19, 3.22, 23.5]]}, "r²SCAN_structure": {"about": "The relaxed bicrystal, in Cartesian Å. One boundary lies at z = 15.51, and the other at about 0.", "cell": [[7.435, 4.293, 0.0], [-7.435, 4.293, 0.0], [4.619, 0.585, 31.013]], "atoms": ["Zr 0.64 7.91 1.31", "Zr -3.56 3.16 1.32", "Zr 1.85 4.88 1.32", "Zr 2.86 1.74 1.34", "Zr 4.85 4.31 1.35", "Zr -1.35 5.60 1.35", "Zr -0.35 2.45 1.43", "Zr -1.79 3.70 3.86", "Zr 6.72 4.87 3.86", "Zr 1.45 3.08 3.86", "Zr 4.60 2.45 3.88", "Zr -4.99 4.29 3.90", "Zr 3.55 5.55 3.90", "Zr 0.38 6.11 3.91", "Zr -0.35 2.45 6.43", "Zr 4.95 4.30 6.46", "Zr -3.54 3.08 6.46", "Zr 2.83 1.84 6.47", "Zr -1.41 5.52 6.47", "Zr 0.70 7.96 6.48", "Zr 1.77 4.90 6.48", "Zr -1.77 3.68 9.03", "Zr 6.73 4.92 9.03", "Zr 1.41 3.06 9.03", "Zr 4.61 2.45 9.03", "Zr 3.54 5.51 9.04", "Zr -4.95 4.29 9.05", "Zr 0.35 6.14 9.08", "Zr -0.38 2.48 11.60", "Zr 3.89 7.33 11.60", "Zr 4.99 4.30 11.60", "Zr 2.84 1.84 11.62", "Zr -1.45 5.51 11.64", "Zr 1.79 4.88 11.65", "Zr 0.72 8.01 11.65", "Zr 0.35 6.13 14.08", "Zr 1.35 2.99 14.16", "Zr 2.58 8.56 14.16", "Zr 4.57 2.55 14.17", "Zr -1.85 3.70 14.19", "Zr 3.56 5.43 14.19", "Zr 6.79 4.97 14.19", "Zr 2.57 3.69 16.82", "Zr 8.79 4.95 16.82", "Zr -2.85 5.42 16.82", "Zr -0.63 2.98 16.85", "Zr 3.58 6.83 16.85", "Zr 5.57 4.26 16.85", "Zr 0.36 6.12 16.93", "Zr 2.17 5.49 19.37", "Zr 7.43 3.70 19.37", "Zr -1.08 4.87 19.37", "Zr 5.32 6.12 19.39", "Zr 1.09 2.47 19.41", "Zr 3.16 8.58 19.41", "Zr 4.27 3.02 19.42", "Zr 0.36 6.12 21.94", "Zr 3.55 6.74 21.97", "Zr 8.85 4.90 21.97", "Zr -0.70 3.05 21.98", "Zr 5.67 4.27 21.98", "Zr 2.50 3.66 21.98", "Zr 4.61 1.21 21.98", "Zr 7.44 3.67 24.54", "Zr 2.12 5.51 24.54", "Zr -1.05 4.90 24.54", "Zr 5.32 6.12 24.54", "Zr 3.21 8.56 24.55", "Zr 1.07 2.43 24.55", "Zr 4.26 3.05 24.58", "Zr 0.35 6.15 27.10", "Zr 3.53 6.71 27.11", "Zr 8.89 4.88 27.11", "Zr 6.73 7.34 27.13", "Zr 5.70 4.30 27.15", "Zr 2.45 3.68 27.15", "Zr 4.62 1.18 27.15", "Zr 4.26 3.05 29.59", "Zr -0.95 4.92 29.66", "Zr 8.47 6.63 29.67", "Zr 5.25 6.19 29.67", "Zr 7.46 3.75 29.70", "Zr 10.70 4.22 29.70", "Zr 2.05 5.48 29.70"]}, "notes_on_the_results": {"doubts": ["In r²SCAN the cleaved cell is spin-polarised."]}, "run_times": ["search for the boundary's low forms, on the learned potential NEP89 (in LAMMPS) and the learned potential PET-MAD, 2 runs: 468 to 1,093 s each on 16 vCPUs (AMD EPYC, Intel Xeon).", "r²SCAN relaxation of the bulk, in our DFT code (2 atoms): 30 s on 16 vCPUs (AMD EPYC).", "r²SCAN relaxation of one form of the boundary, with single points of it and of the perfect crystal, in our DFT code, 5 runs (84 atoms): 391 to 1,125 s each on 16 vCPUs (AMD EPYC, Intel Xeon).", "r²SCAN single points of the bicrystal and the perfect crystal, in our DFT code (84 atoms): 76 s on one H100.", "search for the weakest cut, on the learned potential PET-MAD (84 atoms): 64 s on 16 vCPUs (Intel Xeon).", "r²SCAN relaxation and single point of the cleaved cell, in our DFT code, 2 runs (84 atoms): 218 to 234 s each on one H100.", "PBEsol relaxation of the bulk, in our DFT code (2 atoms): 18 s on 16 vCPUs (AMD EPYC).", "PBEsol single points of the bicrystal and the perfect crystal, in our DFT code (84 atoms): 50 s on one H100.", "PBEsol single point of the cleaved cell, in our DFT code (84 atoms): 37 s on one H100.", "RPBE relaxation of the bulk, in our DFT code (2 atoms): 19 s on 16 vCPUs (AMD EPYC).", "RPBE single points of the bicrystal and the perfect crystal, in our DFT code (84 atoms): 56 s on one H100.", "RPBE single point of the cleaved cell, in our DFT code (84 atoms): 70 s on one H100.", "search for the perfect crystal's weakest flat cut, on the learned potential PET-MAD (6 atoms): 19 s on 8 vCPUs (AMD EPYC).", "r²SCAN relaxation and single point of the cleaved cell, in our DFT code (6 atoms): 192 s on 8 vCPUs (AMD EPYC)."]}